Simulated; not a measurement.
{"formula": "Sc2Rh3O8", "space_group": "C2/m", "property": "plasma frequency and Fermi velocity", "method": {"name": "r²SCAN", "program": "The DFT code and BoltzTraP2 26.3.1", "known_error": "In our tests on 28 metals, its plasma frequencies missed the measured ones by 13% in the median and were mostly too high, most of all in the magnets Fe and FeSn, at 1.7 and 2.6 times the measured."}, "notes": ["BoltzTraP2 interpolated the bands from 1098 irreducible k-points. The sums over the Fermi surface are at 300 K, without spin–orbit coupling. The plasma frequency is Drude's, unscreened. All electrons are taken to have one mean free path λ, which isn't calculated. Correlations that make electrons heavier are left out.", "These are the figures of the magnetic order that is given, and can change much with that order.", "The remaining notes are on the crystal's structure and ground state.", "Without a U, r²SCAN can turn an insulating oxide or halide with moments into a metal.", "r²SCAN can give a metal moments that are too large, or that the real one lacks, and can choose the wrong order."], "structure": {"cell": {"a": 10.533, "b": 5.937, "c": 5.05, "beta": 109.85}, "sites": [["Sc", "4i", 0.2746, 0, 0.8426], ["Rh", "2a", 0, 0, 0], ["Rh", "4h", 0, 0.2593, 0.5], ["O", "4i", 0.1063, 0, 0.4199], ["O", "4i", 0.3892, 0, 0.5897], ["O", "8j", 0.1226, 0.2309, 0.9064]], "relaxed_in": "r²SCAN", "starting_structure": "a calculated one from the Alexandria database"}, "values": {"plasma_frequency_eV": 0.85, "rms_fermi_velocity_1e5_m_per_s": 1.06, "resistivity_times_mean_free_path_1e-16_ohm_m2": 78.9, "lowest_plasma_frequency_eV": 0.55, "highest_plasma_frequency_eV": 1.05, "resistivity_times_mean_free_path_along_best_axis_1e-16_ohm_m2": 59.8, "resistivity_times_mean_free_path_along_worst_axis_1e-16_ohm_m2": 147, "spin_polarisation_of_current_percent": -92}, "ground_state": {"method": "r²SCAN", "program": "dft", "energy_above_hull_meV_per_atom": 73, "magnetic_order": "ferromagnetic"}, "notes_on_the_results": {"notes": ["The plasma frequency is 1.05 eV along b, 0.86 at 8° from c and 0.55 at 8° from the normal to the bc plane, with a root mean square of 0.85.", "The resistivity times λ is 59.8 × 10⁻¹⁶ Ω m² along b, 68.9 at 9° from c and 147 at 9° from the normal to the bc plane, with a harmonic mean of 78.9.", "The mean plasma frequency is 0.17 eV for the majority spin and 0.83 eV for the minority spin, which add in squares. In these sums the two spins have 0.03 and 0.26 states per eV and atom, with root-mean-square velocities of 0.72 and 1.08 × 10⁵ m/s. With one relaxation time, the current's spin polarisation is 92%, in favour of the minority spin."]}, "run_times": {"this_property": ["r²SCAN single point with band energies, 6 runs (13 atoms, 720 k-points, spin-polarised): from 21 s (bands at 150 k-points) to 39 s (bands at 376 k-points) on 16 vCPUs (AMD EPYC), summing to 3.2 min.", "BoltzTraP2, band interpolation and Boltzmann transport, 3 runs (13 atoms, 8 bands): from 4 s (150 irreducible k-points) to 9 s (1,098 irreducible k-points) on 4 vCPUs (AMD EPYC), summing to 19 s.", "Together these used 52 vCPU-minutes."]}}